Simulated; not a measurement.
{"series": "Loss of Cl from TaClₙ as a radical, in the gas", "what_changes": "the number of ligands, n", "about": "These values are gathered from the members' own records, and the series may have further members that aren't given here. A pair of members is compared in the methods that have both. The methods disagree on it if two put it in opposite orders, each by more than any stated margin, and it's otherwise too close to tell if one is within that margin. Signs are counted likewise. A percentage is null where the mean size is within the margin. Agreement between methods doesn't show that they're right.", "quantities": [{"quantity": "the reaction's enthalpy at 298 K, in kJ/mol", "methods_and_checks": ["Single points, in Gaussian bases, on PBE0-D3(BJ) structures, with shared vibrational and spin–orbit terms. CCSD(T) is in a triple-zeta basis, with MP2's correction to quadruple zeta. A member may never have been made. The check that follows covers only the members that are marked as within it. On 30 measured transition metals' bond enthalpies (nearly all to F, Cl or methyl, and none of them to Zr or Hf), ωB97M-V is off by a mean of 18 kJ/mol (4.8%), and passes the marks that were set beforehand."], "members": [{"member": "TaCl5", "note": "It's within the check.", "ωB97M-V": 341.2, "PBE0-D3(BJ)": 352.0, "r²SCAN-D4": 364.2, "ωB97M(2)": 351.8, "CCSD(T)": 346.9}, {"member": "TaCl4", "note": "It's within the check. In ωB97M-V, TaCl3 is a mixture of spins (⟨S²⟩ is 0.44, against 0.00 for a pure singlet), and its energy isn't corrected for that. The methods disagree on the spin of TaCl3: the triplet is lower in PBE0-D3(BJ). Every value is for the singlet.", "ωB97M-V": 417.5, "PBE0-D3(BJ)": 430.7, "r²SCAN-D4": 433.8, "ωB97M(2)": 419.8, "CCSD(T)": 409.5}, {"member": "TaCl3", "note": "It's within the check. In ωB97M-V, TaCl3 is a mixture of spins (⟨S²⟩ is 0.44, against 0.00 for a pure singlet), and its energy isn't corrected for that. The methods disagree on the spin of TaCl3: the triplet is lower in PBE0-D3(BJ). Every value is for the singlet. In ωB97M-V the broken-symmetry doublet (a mixture of spins, with ⟨S²⟩ = 1.12 in ωB97M-V) of TaCl2 is only 1 kJ/mol higher, which is too little to be sure of its spin.", "ωB97M-V": 473.0, "PBE0-D3(BJ)": 454.4, "r²SCAN-D4": 469.9, "ωB97M(2)": 462.6, "CCSD(T)": 462.2}, {"member": "TaCl2", "note": "It's within the check. In ωB97M-V the broken-symmetry doublet (a mixture of spins, with ⟨S²⟩ = 1.12 in ωB97M-V) of TaCl2 is only 1 kJ/mol higher, which is too little to be sure of its spin. TaCl has a degenerate ground state, whose spin–orbit lowering (about 33 kJ/mol to first order) is treated only roughly, and may be missed in part or wholly. Every method shares that error. The methods disagree on the spin of TaCl: the quintet is lower in PBE0-D3(BJ) and r²SCAN-D4. Every value is for the triplet. CCSD(T) is unsure for TaCl, whose T1 diagnostic is 0.057. The DFT code warned of TaCl in CCSD(T) (reference not lowest), so that method's value is less sure. Its own record has more doubts.", "ωB97M-V": 507.6, "PBE0-D3(BJ)": 537.0, "r²SCAN-D4": 535.5, "ωB97M(2)": 531.7, "CCSD(T)": 513.9}, {"member": "TaCl", "note": "It's within the check. TaCl has a degenerate ground state, whose spin–orbit lowering (about 33 kJ/mol to first order) is treated only roughly, and may be missed in part or wholly. Every method shares that error. The methods disagree on the spin of TaCl: the quintet is lower in PBE0-D3(BJ) and r²SCAN-D4. Every value is for the triplet. Ta has a degenerate ground state, whose spin–orbit lowering (about 47 kJ/mol to first order) is treated only roughly, and may be missed in part or wholly. Every method shares that error. CCSD(T) is unsure for TaCl, whose T1 diagnostic is 0.057. The DFT code warned of TaCl in CCSD(T) (reference not lowest), so that method's value is less sure. Its own record has more doubts.", "ωB97M-V": 403.1, "PBE0-D3(BJ)": 412.9, "r²SCAN-D4": 439.6, "ωB97M(2)": 406.9, "CCSD(T)": 401.1}], "agreement": {"margin": 4.0, "all methods": {"on_each_member's_sign": {"agree": 5, "disagree": 0}, "on_each_pair's_order": {"agree": 9, "disagree": 1}}, "PBE0-D3(BJ) against ωB97M-V": {"on_each_member's_sign": {"agree": 5, "disagree": 0}, "on_each_pair's_order": {"agree": 10, "disagree": 0}, "mean_difference": 8.92, "mean_absolute_difference_as_percent_of_the_mean_size": 3.8, "mean_absolute_difference_in_changes_between_members_as_percent_of_their_mean_size": 24.7}, "r²SCAN-D4 against ωB97M-V": {"on_each_member's_sign": {"agree": 5, "disagree": 0}, "on_each_pair's_order": {"agree": 9, "disagree": 1}, "mean_difference": 20.1, "mean_absolute_difference_as_percent_of_the_mean_size": 5.0, "mean_absolute_difference_in_changes_between_members_as_percent_of_their_mean_size": 22.5}, "ωB97M(2) against ωB97M-V": {"on_each_member's_sign": {"agree": 5, "disagree": 0}, "on_each_pair's_order": {"agree": 10, "disagree": 0}, "mean_difference": 6.08, "mean_absolute_difference_as_percent_of_the_mean_size": 2.4, "mean_absolute_difference_in_changes_between_members_as_percent_of_their_mean_size": 19.2}, "CCSD(T) against ωB97M-V": {"on_each_member's_sign": {"agree": 5, "disagree": 0}, "on_each_pair's_order": {"agree": 10, "disagree": 0}, "mean_difference": -1.76, "mean_absolute_difference_as_percent_of_the_mean_size": 1.5, "mean_absolute_difference_in_changes_between_members_as_percent_of_their_mean_size": 11.9}}}, {"quantity": "the length of the bond that breaks, in Å", "methods_and_checks": ["Relaxed in PBE0-D3(BJ), in the DFT code. On 33 measured gas-phase bond lengths, PBE0-D3(BJ) is off by a mean of 0.009 Å (0.5%), and passes the marks that were set beforehand."], "members": [{"member": "TaCl5", "PBE0-D3(BJ)": 2.313}, {"member": "TaCl4", "PBE0-D3(BJ)": 2.266}, {"member": "TaCl3", "PBE0-D3(BJ)": 2.247}, {"member": "TaCl2", "PBE0-D3(BJ)": 2.28}, {"member": "TaCl", "PBE0-D3(BJ)": 2.248}]}]}